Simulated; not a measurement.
{"formula": "BaYAuTe3", "space_group": "P2_1/m", "property": "lattice thermal conductivity", "of": {"temperature_K": 600}, "method": {"name": "the phonons' Boltzmann equation with three-phonon, four-phonon and isotope scattering, and wave-like tunnelling between branches, on forces from r²SCAN+rVV10", "program": "The DFT code, phono3py 4.13 and FourPhonon 1.3, with our own scripts for the force constants", "known_error": "In our tests near 300 K, some in PBEsol, crystals that were too anharmonic for this method or had imaginary modes came out at 0.3 to 4 times the measured value."}, "notes": ["The crystal is taken as perfectly ordered, and any mixing of its elements on one kind of site, as in a solid solution, would usually lower the conductivity, and greatly if their masses differ widely.", "Wavevectors q are in the reciprocal axes of the conventional cell.", "The values leave out spin–orbit coupling.", "The remaining notes are on the crystal's structure and ground state.", "Without spin–orbit coupling, a narrow gap in r²SCAN+rVV10 of a compound of Sb, Te, Hg or Tl can be too wide as well as too narrow."], "caution": "Some of these results are doubtful; see the notes after them.", "values": {"conductivity_W_per_m_K": null}, "structure": {"cell": {"a": 9.077, "b": 4.457, "c": 10.056, "beta": 105.08}, "sites": [["Ba", "2e", 0.1985, 0.25, 0.256], ["Y", "2e", 0.6796, 0.25, 0.1608], ["Au", "2e", 0.0823, 0.25, 0.5861], ["Te", "2e", 0.0978, 0.25, 0.8697], ["Te", "2e", 0.5565, 0.25, 0.8421], ["Te", "2e", 0.7471, 0.25, 0.4711]], "relaxed_in": "r²SCAN+rVV10", "starting_structure": "a calculated one from the Alexandria database"}, "ground_state": {"method": "r²SCAN+rVV10", "program": "dft", "energy_above_hull_meV_per_atom": 18, "magnetic_order": "none"}, "notes_on_the_results": {"notes": ["The conductivity isn't settled, since in displacements as large as thermal motion's at 600 K the cubic forces are 33.6% of the harmonic ones, and we trust force constants of the lattice at rest only up to 30%. The fitted force constants give no imaginary phonon.", "Its phonons' widths are on average 75.0% of their frequencies, counting none as over 100%, where we trust this perturbation theory only up to 8%. The solution itself came to 0.15 W/(m K), as a mean over directions. That and the figures below may be far off, and count as no values. In our tests, crystals that were too anharmonic mostly came out at 0.4 to 0.9 times their measured conductivities, but CuI at 4 times. The force constants were fitted to the forces in 118 randomly displaced supercells, with Born charges found by perturbation theory with r²SCAN.", "By direction, the solution came to 0.11 W/(m K) along a, 0.19 along b and 0.14 along c.", "The heat capacity is 1.26 MJ/(m³ K). In displacements as large as classical thermal motion's, the cubic forces are 34% of the harmonic ones. The strongest bonds set that figure, which says little of a loosely held atom. Over all the modes, most of which carry little heat, the phonons' widths are on average 75.0% of their frequencies. Four-phonon collisions make 42% of the scattering of those that carry the heat.", "Half of the heat is carried by phonons below 129 cm⁻¹, and nine tenths below 175, in a spectrum that reaches 192. Half is carried by free paths of over 0.33 nm, in modes that hold 5.1% of the heat capacity. Half is carried by phonons that are faster than 1.1 km/s, and half by those that live longer than 0.35 ps. These medians follow whichever modes still carry the heat, so more scattering can raise them.", "By frequency, in steps of 20 cm⁻¹ from zero, the shares of the heat are 11, 3, 11, 13, 8, 2, 6, 23, 17 and 6%. By branch, counted from the lowest at each wavevector, the first 6 carry 1, 7, 4, 2, 1 and 0%, and the other 30 together 86%.", "These are the 8 modes with the largest shares of the heat on this mesh of 735 wavevectors, each with its number of equivalent wavevectors, its frequency, speed and lifetime, and their joint share: branch 2 at q = (0, 0, 1/7), ×2, 7 cm⁻¹, 1.5 km/s, 11 ps, 4.5%; branch 34 at q = (1/7, 0, 0), ×2, 167 cm⁻¹, 4.2 km/s, 0.65 ps, 1.3%; branch 33 at q = (1/7, 1/15, −1/7), ×4, 152 cm⁻¹, 3.9 km/s, 0.34 ps, 1.2%; branch 3 at q = (0, 1/15, 0), ×2, 11 cm⁻¹, 1.9 km/s, 1.4 ps, 0.9%; branch 35 at q = (1/7, 1/15, 0), ×4, 169 cm⁻¹, 2.9 km/s, 0.44 ps, 0.8%; branch 4 at q = (0, 0, 1/7), ×2, 14 cm⁻¹, 2.8 km/s, 0.39 ps, 0.6%; branch 2 at q = (1/7, 0, −1/7), ×2, 7 cm⁻¹, 0.99 km/s, 2.4 ps, 0.4%; branch 3 at q = (1/7, 1/15, 0), ×4, 11 cm⁻¹, 1.4 km/s, 0.65 ps, 0.4%. The modes nearest Γ also stand for the longer waves that the mesh misses, so their shares, and those of the lowest frequencies, depend on the mesh. The four-phonon rates are sampled at random, so the lifetime and share of a mode that is scattered mostly that way can be far off.", "It would be 20% higher without four-phonon scattering, the same with one isotope of each element, and the same by relaxation times, which treat every collision as resisting the flow. Tunnelling between modes gives 81% of it, or 0.12 W/(m K), which is left out of the shares of the heat above. In grains of 100 nm, whose walls scatter every phonon, it is 0.15 W/(m K), or 100% as much. That includes 0.12 W/(m K) of tunnelling, which was calculated again with the walls' scattering added to the modes' widths. Of the heat in those grains, tunnelling aside, half is carried below 131 cm⁻¹ and nine tenths below 175, and the lowest three branches carry 10%. With tunnelling, the conductivity within such a grain is 0.11 W/(m K) along a, 0.19 along b and 0.14 along c. Tunnelling isn't calculated again for the mean values without four-phonon scattering and with one isotope of each element, but is held at 0.12 W/(m K).", "By the fitted force constants, the lowest optical mode at Γ is 6 cm⁻¹, moving the atoms mostly along b, with 71% of its kinetic energy on Au and 17% on Te; and the lowest mode of the waves that double the cell, at q = (1/2, 0, 0), is 2 cm⁻¹, moving the atoms mostly along b, with 94% of its kinetic energy on Au. Under 40 cm⁻¹ the fit can be off by tens of cm⁻¹, and can hide a weak instability. A mode can be low because its atoms are heavy, so these shares needn't show which atom is held most loosely.", "At 600 K its phonons are strongly damped. Heat then also shifts their frequencies, which is left out, and can change the value by a third or more.", "In its harmonic spectrum, by frozen waves, a mode at Γ or on the zone's boundary is too soft, beside the calculation's noise, to be sure of its frequency or that it's real.", "The remaining notes are on the crystal's structure and ground state.", "The crystal lies 18 meV per atom above another structure of this formula, one from Alexandria in space group Cmcm."]}, "run_times": {"this_property": ["Drawing of randomly displaced supercells: 2 s on 4 vCPUs (AMD EPYC).", "r²SCAN+rVV10 single point, 122 runs: from 10 s (48 atoms, 4 k-points) to 58 s (60 atoms, 8 k-points) on 16 vCPUs (Intel Xeon), summing to 46 min.", "r²SCAN DFPT permittivity and Born charges with their ground state (12 atoms, 100 k-points, 432-point k-mesh for the density and further k-points of its own for the field's response): 4.0 min on 16 vCPUs (Intel Xeon).", "phono3py and FourPhonon, phonon Boltzmann transport with three-phonon scattering and randomly sampled four-phonon processes, after a fit of force constants to given forces (12 atoms, 735 three-phonon q-points): 5.2 min on 16 vCPUs (AMD EPYC).", "Together these used 15 vCPU-hours."]}}